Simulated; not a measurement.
{"formula": "YGaI", "space_group": "P-3m1", "property": "one free layer's structure and bands, and the energy to peel it off the crystal", "method": {"name": "r²SCAN+rVV10", "program": "dft", "known_error": "In our tests its exfoliation energies lay within the wide scatter of measurements for three crystals and 35% under the one measurement for a fourth, and of gapless layers only graphene has been compared, whose work function it put 0.3 eV too low."}, "notes": ["The layer's values leave out spin–orbit coupling.", "The shortest contact between the crystal's layers is I–I.", "The layer was relaxed with about 14 Å of vacuum between its images, keeping its symmetry, and wasn't tested for distortions or unstable vibrations. Its cell is converged to about 0.3% by its stress, with any steps made between relaxations in fixed cells.", "The space group and the ground state are the bulk crystal's, as are the sizes of the errors in the later notes, though their warnings about the method hold for the layer too."], "caution": "Some of these results are doubtful; see the notes after them.", "values": {"exfoliation_energy_meV_per_Å2": 14.9, "exfoliation_energy_meV_per_atom": 37, "layer_band_gap_eV": 0.0, "layer_states_at_fermi_level_per_eV_per_atom": 0.22, "layer_band_overlap_eV": 0.09, "layer_work_function_eV": 4.17, "layer_magnetic_order": "none", "layer_thickness_between_outermost_nuclei_Å": 8.04, "layer_strain_when_freed_percent": 0.0, "layer_spacing_in_the_crystal_Å": 11.46, "shortest_contact_between_layers_Å": 4.19}, "structure": {"free_layer": {"layer_group_in_its_standard_setting": "p-3m1", "cell": {"a": 4.158, "b": 4.158, "gamma": 120.0}, "columns": ["element", "x", "y", "height_Å"], "atoms": [["Y", 0.0, 0.0, -2.013], ["Y", 0.0, 0.0, 2.013], ["Ga", 0.3333, 0.6667, -0.331], ["Ga", 0.6667, 0.3333, 0.331], ["I", 0.6667, 0.3333, -4.019], ["I", 0.3333, 0.6667, 4.019]], "relaxed_in": "r²SCAN+rVV10"}, "bulk_crystal": {"cell": {"a": 4.158, "c": 11.46}, "sites": [["Y", "2c", 0, 0, 0.1756], ["Ga", "2d", "1/3", "2/3", 0.0286], ["I", "2d", "1/3", "2/3", 0.6499]], "relaxed_in": "r²SCAN+rVV10", "starting_structure": "a calculated one from the Materials Project"}}, "ground_state": {"method": "r²SCAN+rVV10", "program": "dft", "energy_above_hull_meV_per_atom": 0, "magnetic_order": "none"}, "notes_on_the_results": {"notes": ["The layer's bands overlap only slightly, and the method makes gaps too narrow, so the real layer may have one."]}, "run_times": {"this_property": ["r²SCAN+rVV10 single point, 4 runs (6 atoms, 1,014 k-points): 8 to 23 s each on 16 vCPUs, summing to 55 s.", "r²SCAN+rVV10 single point, 4 runs (6 atoms, 169 k-points, cell with vacuum): from 13 s to 25 s (spin-polarised) on 4 vCPUs (AMD EPYC), summing to 68 s.", "r²SCAN+rVV10 relaxation in a fixed cell (6 atoms, 169 k-points, cell with vacuum, 3 steps): 7 s on 16 vCPUs (AMD EPYC).", "r²SCAN+rVV10 single point with band energies, 2 runs (6 atoms, 169 k-points, cell with vacuum): 13 s (bands at 100 k-points) and 14 s (bands at 294 k-points) on 16 vCPUs (AMD EPYC).", "r²SCAN+rVV10 single point with band energies (6 atoms, 169 k-points, bands at 32 k-points, cell with vacuum): 16 s on 4 vCPUs (AMD EPYC).", "Together these used 29 vCPU-minutes."]}}